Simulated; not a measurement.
{"step": "CH3C(CH)CH* → CH3CCH* + CH*", "face": "IrAl(110)", "about": "Part of a network of reactions for the thermal atomic layer deposition of IrAl on itself. The slab was cut from the crystal at rev-vdW-DF2's lattice (a = 3.006 Å), and is 6.5 Å thick, with its lowest 50% of atoms held and Al and Ir outermost. In rev-vdW-DF2 it had the lowest surface energy, by only 1 to 3%, of 8 endings of 5 low-index faces that aren't polar, each in its smallest cell, at chemical potentials midway between those of the film's equilibria with its two neighbouring solids. In rev-vdW-DF2's tests of this slab with Cl, CO and an adatom, a finer k-mesh than the energies' moved an energy of adsorption by up to 0.04 eV (2.2%), a wider cell (where the site was the same) by 0.02 eV (1.0%), and more held layers by 0.08 eV (4.1%), where the percentages are of those energies' mean size.", "method": "Plane-wave PAW DFT in our DFT code. rev-vdW-DF2 made the structures and vibrations, from starts that learned potentials proposed, and r²SCAN+rVV10, optB88-vdW and RPBE are single points on those structures. optB88-vdW is close kin to rev-vdW-DF2, so their agreement shows little, and RPBE has no dispersion, so it binds large fragments too weakly. A star marks what is adsorbed. Each fragment is alone in its cell on a clean face, where a film that grows is crowded and rough. Energies are electronic, with no zero-point energy unless they say so. The slab is Al32Ir32, with its lowest 32 atoms held, in a cell of 1.02 nm² by 25 Å, with a dipole correction. Its k-mesh is 2×2 shifted for structures and 3×3 for energies, which are extrapolated from a Gaussian smearing of 0.2 eV. Each energy had a search for lower electronic states. rev-vdW-DF2's also tested for a magnet, and the other methods have spin only where it found one. Wavenumbers are with the slab held still, so by the reduced mass the stretch of a bond to one of its atoms is too low, by up to about half where that atom is much the lighter. Reactants and products are each at their lowest found, and apart, from runs that aren't among those timed here. Atoms count as bonded within 1.22 times the sum of their covalent radii plus 0.1 Å, and hollows of different stacking aren't told apart.", "search": "The learned potential PET-MAD began 18 scans and 40 guesses with the bonds half made, and refined the lowest, which it also tried at 24 other places. Another learned potential climbed from 32 copies of the lowest tops. DFT tried 3 of the lowest paths, and a lower one may exist. Moves between sites and conformers are taken to be faster than the step. One calculator jumped between all these structures, which is the likely cause of any warning on its trajectory's energy.", "known_errors": ["Against 15 barriers of small molecules on Ru, Rh, Ir and NiAl, derived from measurements (three are those of functionals that match molecular beams, one of them RPBE), the mean absolute error was 0.41 eV (46% of the mean size) in rev-vdW-DF2, 0.50 (55%) in r²SCAN+rVV10, 0.35 (39%) in optB88-vdW and 0.16 (18%) in RPBE. On average rev-vdW-DF2 put the 7 from the gas 0.56 eV (77%) too low, the 5 splittings on the surface 0.29 eV (31%) too low and the 3 recombinations 0.28 eV (22%) too high. In rev-vdW-DF2, 29 differences between them of over 0.2 eV (0.87 on average) were 58% off, and 86% had the right sign. So rev-vdW-DF2 missed our pass mark (0.2 eV and 25%, with differences under 50% off and 85% right in sign). RPBE met it. Trends between faces are barely tested. No measured case had a halogen, a precursor or a large ligand, or was on Mo or a silicide.", "A random 162 steps were searched again on PET-MAD alone, about three times as hard and from another seed. In rev-vdW-DF2 its top was over 0.1 eV lower (about 14% of a typical barrier) in 24, and that much higher in 11. Only 10 of the lower ones were converged saddles that lead to the products, and those were at most 0.5 eV lower.", "As a test of the program alone, VASP made r²SCAN+rVV10 single points on the same structures for 1099 steps of smaller fragments without spin. Its barriers differed from our DFT code's by a mean 0.004 eV (0.6% of their mean size), and by at most 0.03."], "outcome": "The top is a saddle that was converged on DFT's forces, with a negative curvature along its mode. DFT relaxations from its two sides gave the structures before and after it. Those could stop at 0.05 eV/Å, so either may be a shelf and no true minimum.", "top_above_the_reactants_eV": {"rev-vdW-DF2": 1.25, "r²SCAN+rVV10": 1.2, "optB88-vdW": 1.38, "RPBE": 1.53, "range": "0.33 eV, 25% of their mean size (0.18 eV without RPBE)"}, "reaction_energy_eV": {"rev-vdW-DF2": 0.08, "r²SCAN+rVV10": -0.11, "optB88-vdW": 0.21, "RPBE": 0.28, "range": "0.39 eV, 229% of their mean size (0.32 eV without RPBE)", "signs": "differ"}, "rates": {"about": "By transition-state theory, at kT/h over the highest in free energy of the top and the two sides, with no tunnelling, diffusion or count of equivalent paths. Where two fragments meet, a constant is per site, and is to be multiplied by both coverages. The adsorbate's atoms vibrate harmonically on a rigid slab, with imaginary modes and those under 50 cm⁻¹ raised to that, which understates the entropy of what is loosely bound.", "°C": [200, 300, 400], "forward": {"rev-vdW-DF2_zero_point_change_to_the_top_eV": -0.08, "rev-vdW-DF2_prefactor_over_the_top_at_300_°C_per_s": "5.8e+11", "log10_rate_constant_per_s": {"rev-vdW-DF2": [-0.6, 1.6, 3.1], "r²SCAN+rVV10": [-0.2, 2.0, 3.5], "optB88-vdW": [-2.0, 0.4, 2.1], "RPBE": [-3.7, -1.0, 1.0], "range": [3.5, 3.0, 2.5], "range_without_RPBE": [1.8, 1.6, 1.4]}}, "backward": {"rev-vdW-DF2_zero_point_change_to_the_top_eV": 0.0, "rev-vdW-DF2_prefactor_over_the_top_at_300_°C_per_s": "1.5e+12", "log10_rate_constant_per_s": {"rev-vdW-DF2": [-0.2, 1.9, 3.5], "r²SCAN+rVV10": [-1.8, 0.7, 2.4], "optB88-vdW": [-0.2, 1.9, 3.5], "RPBE": [-1.1, 1.2, 2.8], "range": [1.6, 1.2, 1.1], "range_without_RPBE": [1.6, 1.2, 1.1]}}}, "in_rev-vdW-DF2": {"apart": {"CH3C(CH)CH*": "C to 1 Ir (×2)", "CH*": "C to 2 Ir", "CH3CCH*": "C to 2 Al and 1 Ir (×2)"}, "along_the_path": {"before": {"eV_against_the_top_on_the_structures_mesh": -0.94, "parting_C1–C3_Å": 1.42, "bonded": "C to 1 Al and 1 Ir (×2); C to 1 Al"}, "top": {"eV_against_the_top_on_the_structures_mesh": 0.0, "parting_C1–C3_Å": 2.1, "bonded": "C to 1 Al and 2 Ir (×2); C to 1 Al and 1 Ir"}, "after": {"eV_against_the_top_on_the_structures_mesh": -0.79, "parting_C1–C3_Å": 3.43, "bonded": "C to 1 Al and 2 Ir; C to 1 Al and 1 Ir (×2)"}}, "at_the_top": {"bonds_to_the_slab_Å": {"C1–Al(s)": [1.98], "C1–Ir(s)": [2.06, 2.23], "C3–Al(s)": [2.14], "C3–Ir(s)": [2.28], "C4–Ir(s)": [2.06, 2.32], "C4–Al(s)": [2.52]}, "own_bonds_Å": {"C1–H2": 1.09, "C3–C4": 1.42, "C4–H5": 1.1, "C3–C6": 1.5, "C6–H7": 1.1, "C6–H8": 1.1, "C6–H9": 1.1}, "bader_charge_e": -1.14, "bader_charges_e": {"C1": -0.69, "H2": 0.08, "C3": -0.39, "C4": -0.27, "H5": 0.05, "C6": 0.04, "H7": 0.03, "H8": 0.01, "H9": 0.01}, "work_function_eV": {"clean": 5.22, "with_it": 4.51}, "d_band_centre_of_the_bonded_atoms_when_clean_eV": -1.69, "largest_move_of_a_slab_atom_Å": 0.32, "wavenumbers_cm-1": "179i 147 171 232 246 337 349 362 454 612 615 730 796 911 931 1005 1012 1130 1285 1352 1418 1431 2920 2960 2982 3002 3083", "structure_Å": "C1 0.00 0.00 1.16; H2 -0.14 0.21 2.22; C3 1.37 -1.55 1.58; C4 2.77 -1.39 1.49; H5 3.37 -1.71 2.36; C6 0.70 -2.11 2.80; H7 1.20 -3.04 3.10; H8 0.77 -1.39 3.64; H9 -0.37 -2.33 2.64; Al(s) 1.22 -0.54 -0.31; Ir(s) -1.50 -0.48 -0.17; Ir(s) 0.21 1.80 -0.13; Ir(s) 2.06 -2.93 -0.10; Ir(s) 3.77 -0.62 -0.15"}}, "run_times": ["a search for a fragment's poses with the learned potential PET-MAD (73 atoms): 496 s on 16 vCPUs (Intel Xeon).", "a search for a step's saddles with the learned potential PET-MAD (73 atoms): 379 s on 16 vCPUs (Intel Xeon).", "rev-vdW-DF2 search for a saddle and its ends in our DFT code, with the learned potential PET-MAD choosing the steps, 2 runs (73 atoms): 319 to 361 s each on 16 vCPUs (AMD EPYC).", "rev-vdW-DF2 relaxation of a slab in our DFT code (64 atoms): 18 s on 16 vCPUs (AMD EPYC).", "rev-vdW-DF2 single point on a slab in our DFT code, with a search for lower electronic states, 3 runs (64 to 73 atoms): 13 to 391 s each on 16 vCPUs (AMD EPYC, Intel Xeon).", "r²SCAN+rVV10 single point on a slab in our DFT code, with a search for lower electronic states, 2 runs (64 to 73 atoms): 79 to 250 s each on 16 vCPUs (AMD EPYC, Intel Xeon).", "optB88-vdW single point on a slab in our DFT code, with a search for lower electronic states, 2 runs (64 to 73 atoms): 30 to 41 s each on 16 vCPUs (AMD EPYC).", "RPBE single point on a slab in our DFT code, with a search for lower electronic states, 2 runs (64 to 73 atoms): 19 to 35 s each on 16 vCPUs (AMD EPYC).", "searches for saddles and their ends with a learned potential, and not DFT (73 atoms): 19 s on one shared H100.", "rev-vdW-DF2 force constants of an adsorbate by finite differences in our DFT code, 2 runs (73 atoms): 486 to 560 s each on 16 vCPUs (Intel Xeon)."]}